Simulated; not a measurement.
{"formula": "YZnF6", "space_group": "Fm-3m", "property": "magnetic ordering temperature, exchange couplings and magnons", "method": {"name": "r²SCAN linear response, with a classical Monte Carlo", "program": "The DFT code and UppASD 6.0.2"}, "notes": ["These values belong to the calculated collinear order, which may well not be the real one, and another order would have others.", "The spins are turned slightly, with all the electrons free to relax, and the energy is mapped on E = −Σ J e·e over pairs of unit vectors, so a positive J favours parallel spins.", "The Curie–Weiss temperature is much rougher than an ordering temperature, and can have the wrong sign where couplings compete.", "A coupling's neighbours are the number of such pairs that an atom of its first site has, on average.", "The remaining notes are on the crystal's structure and ground state.", "Without a U, r²SCAN can turn an insulating oxide or halide with moments into a metal.", "r²SCAN can give a metal moments that are too large, or that the real one lacks, and can choose the wrong order."], "caution": "Some of these results are doubtful; see the notes after them.", "structure": {"cell": {"a": 8.16}, "sites": [["Y", "4a", 0, 0, 0], ["Zn", "4b", 0.5, 0.5, 0.5], ["F", "24e", 0.2646, 0, 0]], "relaxed_in": "r²SCAN", "starting_structure": "a calculated one from the Alexandria database"}, "values": {"curie_temperature_K": 159, "mean_field_temperature_K": 218, "curie_weiss_temperature_K": 218, "model_keeps_the_order": true, "magnon_bandwidth_meV": 254, "spin_wave_stiffness_meV_Å2": 1050, "exchange_stiffness_pJ_per_m": 3.1, "mean_spins_with_what_they_induce_μB": {"Zn": 1.0}, "chief_couplings": [{"pair": "Zn–Zn", "distance_Å": 5.77, "neighbours": 12, "J_meV": 0.12}, {"pair": "Zn–Zn", "distance_Å": 8.16, "neighbours": 6, "J_meV": 10.4}, {"pair": "Zn–Zn", "distance_Å": 11.54, "neighbours": 12, "J_meV": -0.7}]}, "ground_state": {"method": "r²SCAN", "program": "dft", "energy_above_hull_meV_per_atom": 154, "magnetic_order": "ferromagnetic", "kind_of_order_is_decided_in_this_method": false}, "notes_on_the_results": {"notes": ["No d or f shell in it has a moment of over 0.25 μB, so the model takes the atoms with the largest moments for its spins. Such moments needn't act as rigid spins, so its temperatures may be far off.", "An oxide or a halide without a gap is often a false metal, whose couplings can be far from the real crystal's.", "In this calculation it is a metal. The moment on F (0.11 μB) counts as induced, and not as a spin. Induced moments are by Hirshfeld's partitioning.", "All of one atom's couplings add up to: Zn +56.3 meV. The model fades them out between 12 and 24 Å, and each sum is of the faded ones, though the chief couplings are given whole.", "In the model this order is stable against every small turn, so no spiral, canting or other order lies lower.", "Moments this small change their size as they turn, which the model leaves out, so the temperatures may be wrong by a factor of two or more.", "The magnons are from linear spin-wave theory without anisotropy. The higher magnons would be broadened by the electrons' spin flips. The model holds these small moments at a fixed size, so its magnons may be far off.", "The response is on a k-mesh of 729 points, with a smearing of 0.1 eV.", "A metal's distant couplings converge slowly. In our test on 142 metals of up to 16 atoms, by the force theorem, a k-mesh 1.5 times as fine, with the couplings faded out by 36 Å, changed the mean-field temperature by a median 1%. It changed those stiffnesses and magnon speeds that we would give as values by a median 3%, and one in ten by over 14%, and it reversed the order's stability against small turns in 9 of the metals.", "The remaining notes are on the crystal's structure and ground state.", "The magnetic order is undecided, since the lowest states are too close to rank with confidence.", "The Zn ions lie on a symmetry axis and, by a rough count from the net moment, may have their d level partly filled. Uniform strains that split it led to no clearly lower state, but no run started from a Jahn–Teller distortion that alternates from ion to ion. So r²SCAN could have missed a gap that needs such a distortion, or an order of the orbitals or charges."]}, "run_times": {"this_property": ["r²SCAN single point with exchange couplings (8 atoms, 9×9×9 k-mesh, spin-polarised): 4.1 min on 4 vCPUs (Intel Xeon).", "UppASD, classical Heisenberg Monte Carlo temperature scan with the model's ground state and spin waves (1 spin and 214 couplings per cell, supercells of some thousands of spins): 3.4 min on 2 vCPUs (AMD EPYC).", "Together these used 23 vCPU-minutes."]}}